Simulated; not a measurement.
{"formula": "FeSi", "space_group": "P2_13", "property": "pair of antisites", "of": {"defect": "Fe and Si on each other's sites", "charge": 0}, "method": {"name": "r²SCAN supercell, relaxed in a fixed cell", "program": "dft", "known_error": "It wasn't checked against measurement; in seven tests a larger cell changed it by up to 0.34 eV, and may change it by more where the two atoms aren't neighbours or leave their sites."}, "notes": ["Those differ slightly, which adds to the error of any difference between the runs, and can by itself fail a check.", "Two nearby atoms of unlike elements, from among Fe and Si, were exchanged in an antiferromagnetic supercell of 80 atoms that repeats every 9.8 Å, and all atoms were relaxed in the fixed cell.", "The remaining notes are on the crystal's structure and ground state.", "r²SCAN can give a metal moments that are too large, or that the real one lacks, and can choose the wrong order."], "caution": "The crystal's structure or ground state is in some doubt; see the notes after the results.", "structure": {"cell": {"a": 4.445}, "sites": [["Fe", "4a", 0.1109, 0.1109, 0.1109], ["Si", "4a", 0.4052, 0.4052, 0.4052]], "relaxed_in": "r²SCAN", "starting_structure": "a calculated one from the Materials Project"}, "values": {"energy_to_exchange_two_nearby_atoms_eV": 2.26}, "ground_state": {"method": "r²SCAN", "program": "dft", "energy_above_hull_meV_per_atom": 0, "magnetic_order": "antiferromagnetic", "kind_of_order_is_decided_in_this_method": false}, "notes_on_the_results": {"notes": ["The cheapest pair is Fe–Si (2.26 Å), whose exchange takes 2.26 eV.", "The mean distance to the atoms that were nearest to each site goes from 2.38 to 2.49 Å with Si on Fe's site (1 Fe and 6 Si) and from 2.38 to 2.43 Å with Fe on Si's site (1 Si and 6 Fe).", "The exchanged atoms' moments: Fe +2.7 μB, against +1.2 on its own site. Each is counted in a sphere whose size follows the atom's shortest bond, so part of a change can come from that. It has a net moment of 3.04 μB.", "A learned potential (PET-OMat) gave DFT its first guesses, and found no other low minimum by pushing the atoms around this pair, leaving aside any in which it goes back. Also relaxed: Fe–Si (2.34 Å), 0.15 eV higher; Fe–Si (2.33 Å), 0.15 eV higher; another Fe–Si (2.34 Å), 0.19 eV higher; Fe–Si (2.35 Å), 0.20 eV higher; another Fe–Si (2.35 Å), 0.21 eV higher; Fe–Si (2.32 Å), 0.23 eV higher; Fe–Si (2.28 Å), 0.31 eV higher; Fe–Si (2.46 Å), 0.46 eV higher; Fe–Si (2.47 Å), 0.70 eV higher; another Fe–Si (2.46 Å), 0.78 eV higher; Fe–Si (2.49 Å), 0.78 eV higher; Fe–Si (2.48 Å), 0.84 eV higher. The calculation didn't finish for another Fe–Si (2.47 Å), which might be lower.", "The remaining notes are on the crystal's structure and ground state.", "The magnetic order is undecided, since the lowest states are too close to rank with confidence.", "In its magnetic order, a distortion strains the crystal by up to 1.5% and shifts atoms by up to 0.05 Å, which is averaged out in the structure that is given."]}, "run_times": {"this_property": ["The learned potential PET-OMat, relaxations of a supercell with an antisite pair (80 atoms, 14 defect positions): 25 s on 16 vCPUs (Intel Xeon).", "r²SCAN relaxation in a fixed cell, 13 runs (80 atoms, 3×3×3 k-mesh, spin-polarised): from 5.4 min (7 steps) to 18 min (6 steps) on 16 vCPUs, summing to 1.7 h.", "r²SCAN single point, with its SCF unconverged, 8 runs (80 atoms, 3×3×3 k-mesh, spin-polarised): 29 to 43 min each on 16 vCPUs (AMD EPYC), summing to 4.8 h.", "r²SCAN single point, 8 runs (80 atoms, 3×3×3 k-mesh, spin-polarised): 42 to 86 min each on 32 vCPUs (Intel Xeon), summing to 7.1 h.", "r²SCAN single point (80 atoms, 3×3×3 k-mesh, spin-polarised): 24 min on 16 vCPUs (AMD EPYC).", "r²SCAN single point, 6 runs (spin-polarised): from 18 s (16 atoms, 135 k-points) to 5.8 min (80 atoms, 3×3×3 k-mesh) on 16 vCPUs (AMD EPYC), summing to 21 min.", "r²SCAN single point, 2 runs (80 atoms, 180 k-points, spin-polarised): 9.5 to 11 min each on 32 vCPUs (AMD EPYC).", "r²SCAN relaxation in a fixed cell, 4 runs (80 atoms, 3×3×3 k-mesh, spin-polarised): from 82 min (7 steps) to 2.7 h (14 steps) on 16 vCPUs (AMD EPYC), summing to 8.3 h.", "r²SCAN relaxation in a fixed cell, with its SCF unconverged, 2 runs (80 atoms, 3×3×3 k-mesh, spin-polarised, 4 steps): 80 min to 2.1 h each on 16 vCPUs (AMD EPYC).", "r²SCAN relaxation in a fixed cell, out of memory (80 atoms, 3×3×3 k-mesh, spin-polarised): 3 s on 32 vCPUs (AMD EPYC).", "Together these used 544 vCPU-hours.", "Its runs, timed or not, include those on the perfect crystal."]}}